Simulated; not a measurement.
{"formula": "Tl3PmAc2S6", "space_group": "C2/m", "property": "relaxed structure and formation energy", "method": {"name": "r²SCAN+rVV10", "program": "our DFT code", "known_error": "On compounds with a large volume per atom in our tests, it missed measured formation enthalpies by 0.06 eV per atom and volumes by 1.7% on average."}, "notes": ["A learned potential took the relaxation's first steps, and DFT finished it. No distortion of lower symmetry was looked for, except any that an order of spins or orbitals brings, so the crystal may be unstable against one.", "The values with spin–orbit coupling rest on a further run, with no atom moved. All the others leave it out. In our tests on six compounds, our DFT code and VASP differed by 0.01 eV per atom on average in the coupling's effect on the formation energy.", "The hull is built from a list of measured and predicted phases of these elements, in the same method. Most of those were relaxed by a learned potential and then loosely by DFT, which in a few left the potential's cell as it was.", "The density takes Pm's mass number as 145.", "A label such as Tl1 counts that element's sites, in the structure's order.", "Our list of phases has no other structure of this formula, so none was compared.", "Pm is calculated as trivalent, with its 4f electrons held in the core, so their moment and levels are left out. Its PAW file is pslibrary's, regenerated with an added f projector that was set by agreement with VASP.", "Holding 4f in the core leaves false steps in formation energy from one lanthanide to the next. The energy above the hull mostly cancels these steps. A frozen 4f shell overstates the lanthanides' contraction. In our r²SCAN tests against measured cells, insulators' volumes were typically 2% too large with Pr or Nd and 1 to 2% too small with Dy to Tm, against 0.5% too large with Y, La or Lu.", "Promethium and actinium have no stable isotopes, so this crystal is radioactive.", "The gap in r²SCAN+rVV10 is usually too narrow, but the 4f levels that are left out, above all Pr's and Tb's, can really lie inside a wide gap, and make the real one narrower still.", "Its values with spin–orbit coupling are our DFT code's without it, plus the changes that VASP finds in r²SCAN, since our DFT code can't add it with our PAW files that hold 4f electrons in the core."], "values": {"formation_energy_eV_per_atom": -1.708, "energy_above_hull_meV_per_atom": 35, "band_gap_eV": 2.22, "gap_is_direct": false, "least_direct_gap_eV": 2.46, "density_g_per_cm3": 6.57, "volume_Å3_per_atom": 29.6, "magnetic_order_without_4f_moments": "none", "formation_energy_with_spin_orbit_eV_per_atom": -1.664, "band_gap_with_spin_orbit_eV": 2.18, "least_direct_gap_with_spin_orbit_eV": 2.34, "dimensions_of_bonding": 3, "is_polar": false, "nearest_neighbours_Å": {"Pm–S": 2.84, "Ac–S": 2.98, "Tl–S": 3.21}, "neighbours": {"Tl1": "6 S (4 at 3.24 and 2 at 3.34 Å) [TlS₆ octahedron, angles 79 to 101°]", "Tl2": "6 S (2 at 3.21, 2 at 3.24 and 2 at 3.36 Å) [TlS₆ octahedron, angles 80 to 98°]", "Pm": "6 S (4 at 2.84 and 2 at 2.86 Å) [PmS₆ octahedron, angles 87 to 93°]", "Ac": "6 S (4 at 2.98 and 2 at 2.99 Å) [AcS₆ octahedron, angles 82 to 96°]", "S1": "1 Pm at 2.86 Å, 2 Ac at 2.99 Å and 3 Tl (2 at 3.21 and 1 at 3.34 Å)", "S2": "1 Pm at 2.84 Å, 2 Ac at 2.98 Å and 3 Tl (2 at 3.24 and 1 at 3.36 Å)"}, "lowest_mixture_of_other_formulas": [{"formula": "TlAc5S8", "space_group": "I-4", "share_of_atoms": 0.467, "formation_energy_eV_per_atom": -2.343, "structure_is_by_analogy": true}, {"formula": "Tl3PmS3", "space_group": "P2_1/m", "share_of_atoms": 0.467, "formation_energy_eV_per_atom": -1.149, "structure_is_from": "Alexandria"}, {"formula": "TlPmS2", "space_group": "R-3m", "share_of_atoms": 0.067, "formation_energy_eV_per_atom": -1.695, "structure_is_by_analogy": true}], "energy_above_that_mixture_meV_per_atom": 35}, "structure": {"cell": {"a": 7.472, "b": 12.926, "c": 7.764, "beta": 108.64}, "sites": [["Tl", "2a", 0, 0, 0], ["Tl", "4g", 0, 0.3339, 0], ["Pm", "2d", 0, 0.5, 0.5], ["Ac", "4h", 0, 0.1667, 0.5], ["S", "4i", 0.2521, 0, 0.7143], ["S", "8j", 0.2297, 0.3405, 0.7103]], "relaxed_in": "r²SCAN+rVV10", "before_relaxation": {"source": "a calculated one from the Alexandria database", "space_group": "C2/m", "cell": {"a": 7.522, "b": 13.017, "c": 7.863, "beta": 108.55}, "sites": [["Tl", "2a", 0, 0, 0], ["Tl", "4g", 0, 0.3349, 0], ["Pm", "2d", 0, 0.5, 0.5], ["Ac", "4h", 0, 0.1669, 0.5], ["S", "4i", 0.2499, 0, 0.7099], ["S", "8j", 0.229, 0.3402, 0.7068]]}}, "notes_on_the_results": {"notes": ["Through its 6 S, each Tl shares edges with 6 Tl, 2 Pm and 4 Ac, and corners with 2 Pm and 4 Ac. Through its 6 S, Pm shares edges with 6 Tl and 6 Ac, and corners with 6 Tl. Through its 6 S, Ac shares edges with 6 Tl, 3 Pm and 3 Ac, and corners with 6 Tl.", "The formation energy is relative to hcp Tl, double hcp Pm, fcc Ac and orthorhombic S₈.", "No moments survive from a start with parallel spins.", "The band gap is indirect, from the zone-boundary point k = (0, 0, 0.5) to the zone-boundary point k = (0.5, 0.5, −0.5). The least direct gap lies at the zone-boundary point k = (0, 0, 0.5). Here k is in the reciprocal axes of the conventional cell.", "In VASP's r²SCAN, the gap with spin–orbit coupling is 2.25 eV, against 2.28 eV without it."]}, "run_times": {"relaxation_and_ground_state": ["The learned potential PET-OMat, first guess at the structure, which DFT may not use (12 atoms): 6 s on 4 vCPUs (AMD EPYC).", "Our DFT code, r²SCAN+rVV10 single point (12 atoms, 3×3×3 k-mesh, spin-polarised): 37 s on 4 vCPUs (AMD EPYC).", "Our DFT code, r²SCAN+rVV10 relaxation, 2 runs (12 atoms): 22 s (5×5×5 k-mesh, 2 steps) and 38 s (3×3×3 k-mesh, 9 steps) on 16 vCPUs.", "Our DFT code, r²SCAN+rVV10 single point with band energies, 3 runs (12 atoms, 3×3×3 k-mesh): from 11 s (bands at 49 k-points) to 23 s (bands at 70 k-points) on 16 vCPUs (Intel Xeon), summing to 48 s."]}}